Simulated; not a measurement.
{"defect": "a dangling bond on Si, backed by two Si and one O", "passivant": "NH₂", "place": "0.4 Å into the Si from interface 4, the lower (001) face of Si under SiO₂", "stack": "La-doped HfO₂/SiO₂ on Si(001)", "series": ["one dangling bond's passivants (at H117, a dangling bond on Si, backed by two Si and one O) in a stack of La-doped HfO₂/SiO₂ on Si(001), by the passivant"], "model": "The clean cell has 287 atoms and is 10.9 × 10.9 Å in the plane. It repeats 16 Å of Si, 6 Å of amorphous SiO₂, 11 Å of amorphous HfO₂ and 6 Å of amorphous SiO₂, with no vacuum. The cell is a periodic stack of 16 Å of Si(001), at its own r²SCAN lattice in the plane, and 11 Å of amorphous HfO₂, of about 9.0 g/cm³, with 6 Å of amorphous SiO₂ between them on each side. Two La atoms (1.7×10¹⁴ cm⁻²) lie at each interface of the SiO₂ with the HfO₂, as a dipole layer. The channel's two faces have 24 Si–O and 4 Si–H bonds, and 2 Si–Si between their own atoms. The film has just enough oxygen to close every shell. The learned potentials NEP89 and PET-MAD melted the film and cooled it over about 160 ps, with restraints that kept the faces' chosen bonds, the layers and a small dipole, and kept it from crystallising. It was chosen from several such quenches for a clean gap and a weak field in the channel, in r²SCAN. r²SCAN made and undid 24 defects in it, to let it settle, and relaxed its atoms and its period. A real interface has many local structures, and this is only one model.", "method": "Plane-wave PAW DFT in our DFT code, with waves that fade out about a cutoff of 510 eV and end at 561, the one k-point (¼, ¼, ¼) and 0.01 eV of Gaussian smearing. The meta-GGA r²SCAN and the screened hybrid HSE06 each relaxed all the atoms, at a fixed lattice. The learned potential PET-MAD, which knows no charge, relaxed 10 starts of the bare defect and 62 with the passivant, and proposed their forms. Rough neutral single points, and then the relaxed states' orbitals, suggested which charges could be stable with the Fermi level between about -1.6 and 2.7 eV on HSE06's scale below. No charge past ±4 was tried, nor past ±2 in a cell that differs from the clean one only by an O atom or an added H. r²SCAN relaxed the likeliest forms, and any that were built by rule, with the charge +1, 0 or −1 when bare and +2, +1 or 0 with the passivant. In each charge that the passivated one held, it also relaxed any new form among the lowest two that another learned potential found from those forms and 32 or more distortions. For the passivated defect that search had two rounds, whose starts and forms are counted together, repeats included. The second had more and other distortions, and handed up to twice as many forms to r²SCAN. HSE06 relaxed the lowest of them, and further starts. Each charge's lowest state was then solved again with a free spin and a search for lower electronic states. A charge counts only if it stays at the defect, and its periodic images are removed by this study's own solution of Komsa and Pasquarello's model for layered dielectrics. The single points are only of the charges that HSE06 holds. So small a cell can't show a shallow level. A layer's band edges are calculated apart, in the same functional on a k-mesh, and lined up by the potential at its inner atoms. They are the bulk material's, and lack a thin layer's confinement, though a monolayer's are those of the lone sheet. A crystal's have r²SCAN's shift from spin–orbit coupling, which nothing else has, and a glass's lie in the tails of its bands. No energy has vibrations or temperature.", "known_errors": "Against 10 measured activation energies of H₂'s reaction with dangling bonds and of the H's loss, with zero-point terms, HSE06 was 0.35 eV off on average (16% of their size). That missed our marks, but beat predicting no change between like cases. The others' mean misses were: HISS 0.36 eV (17%), r²SCAN 0.39 eV (18%). At the Si and Ge of a channel, its barriers counted from H₂ in the gas were on average 0.33 eV too low (21%), and its energies to free an H atom 0.48 eV too high (18%). Some of the measured barriers count from H₂ dissolved in the oxide, which could move that first error by 0.1 eV (6%) either way. Those are all in Si, SiGe, SiC or SiO₂, and no other material's, passivant's or step's energy was checked. r²SCAN's anharmonic X–H stretches were on average 2.6% from 12 measured ones, some of them on free surfaces. That failed our check, as it did no better between like cases than predicting no change. Against 10 measured levels of dangling bonds at Si and SiC under SiO₂, HSE06 was 0.58 eV off on average (28% of the gap). That failed our check, as it did no better between like cases than predicting no change. On Si its +1/0 levels were on average 0.31 eV too low (28%), and its 0/−1 levels 0.13 eV too high (12%). On SiC those of a C adatom over a second-layer C, which may not be the measured centre, were 2.01 eV too high (62%). Against 46 measured levels of main-group defects in bulk crystals, placed in the middle of such stacks' channels, HSE06 gave a value for 43, and was 0.13 eV off on average (7% of the gap). That missed our marks, but beat predicting no change between like cases. Against 24 measured levels of transition metals placed likewise, HSE06 was 0.18 eV off on average (13% of the gap). That passed our check. Against 9 measured levels in insulators, which are less surely assigned, HSE06 gave a value for 7, and was 0.54 eV off on average (8% of the insulator's calculated gap), mostly too low. That missed our marks, but beat predicting no change between like cases. Against 36 measured valence offsets at insulators, HSE06 was 0.73 eV off on average (36% of their size), mostly too low. That missed our marks, but beat predicting no change between like cases. HSE06's isotropic hyperfine couplings were a median of 22% from 9 measured ones. That missed our marks, but beat predicting no change between like cases. A 4×4 k-mesh moved r²SCAN's formation energies of seven defects by up to 0.03 eV (about 1%) in a stack on Si that is 12 Å wide, and a Si vacancy's by 0.18 eV (about 5%) in one of 11 Å. The search for forms had one round unless the method says two, and it can miss a lower one, above all in a glass. After one round, a harder search put some charge over 0.1 eV lower in r²SCAN in 18 of 70 random defects, by 0.55 eV on average (19% of those formation energies) and up to 1.3. After two, a third round did so in 8 of 50 others, by 0.47 eV on average (23% of those formation energies) and up to 1.0. A state with fewer than two unpaired electrons had our DFT code's light search for lower electronic states, and its standard one lowered none of 180 such states. In 139 defects, VASP's r²SCAN levels on the same structures differed by 0.02 eV on average (0.8% of the first layer's HSE06 gap). In 73 cases drawn at random, a wider search from another seed found a passivated form over 0.1 eV lower in r²SCAN for 21, by up to 3.44 eV (74% of its binding energy). In 69 cases, VASP's r²SCAN binding energy on the same structures differed by 0.03 eV on average (0.5%).", "notes": ["The stack was built round an H atom at this site, so a larger passivant may have less room than one that was there as the insulator grew.", "In each charge the search preferred forms in which the passivant stays as a cap on that atom. One with other bonds can be lower.", "Bare: At a level outside the gap of Si, one of the two charges would in time give its carrier to those bands. It stays at the defect here, since this thin cell's gap is wider or its own atoms hold it.", "With the passivant: Other charges were tried only in r²SCAN, which gave none that HSE06 took up. This cell can't show a shallow level.", "With the passivant: The defect may have further levels in its own layer's wider gap, since a charge whose orbital lies in the bands of Si can't be kept on it here.", "With the passivant: In charge 0 it lies 0.9 Å into the amorphous SiO₂ from interface 4, the lower (001) face of Si under SiO₂."], "conventions": "Edges, levels and orbitals count from each functional's own valence edge of Si, where that layer comes nearest to the bare defect. A built-in field makes that edge vary with depth, which moves any energy that changes the charge. A binding energy is what it takes to remove the passivant, and a reaction energy is negative where passivation gives energy off. An energy at an edge or at mid-gap has the Fermi level there in Si, and each defect in its lowest held charge. Atoms keep their numbers in the clean stack, added ones follow those, and z runs across the layers. Each near atom is at its periodic image nearest the defect, so a bond may cross the cell's edge. An IAO charge is an atom's charge in our DFT code's intrinsic atomic orbitals.", "band_edges_eV": {"HSE06": {"Si": {"valence": 0.0, "conduction": 1.13}, "amorphous HfO₂": {"valence": -2.75, "conduction": 2.8}, "amorphous SiO₂": {"valence": -3.7, "conduction": 3.78}}, "HISS": {"Si": {"valence": 0.0, "conduction": 1.41}, "amorphous HfO₂": {"valence": -3.14, "conduction": 3.22}, "amorphous SiO₂": {"valence": -4.2, "conduction": 4.35}}, "TASK": {"Si": {"valence": 0.0, "conduction": 1.0}, "amorphous HfO₂": {"valence": -2.48, "conduction": 2.83}, "amorphous SiO₂": {"valence": -3.46, "conduction": 5.03}}, "r²SCAN": {"Si": {"valence": 0.0, "conduction": 0.76}, "amorphous HfO₂": {"valence": -2.26, "conduction": 2.18}, "amorphous SiO₂": {"valence": -3.11, "conduction": 3.26}}, "G₀W₀ from HSE06, in the bulk crystal, on HSE06's scale, with no like correction to the defect's levels": {"known_error": "G₀W₀'s edges aren't shown to be better than the hybrids'. It has no vertex terms or vibrations, its gap of Si is 1.41 eV, or 26% over the 1.12 measured at room temperature, and a start from r²SCAN made seven crystals' gaps 6 to 15% narrower.", "Si": {"valence": -0.55, "conduction": 0.86}}}, "binding_energy_eV": {"against a free NH₂ radical": {"with both in charge 0": {"HSE06": 4.37, "HISS": 4.46, "r²SCAN": 4.37}, "at the valence edge": {"HSE06": 4.12, "HISS": 4.08, "r²SCAN": 4.37}, "at mid-gap": {"HSE06": 4.37, "HISS": 4.46, "r²SCAN": 4.37}, "at the conduction edge": {"HSE06": 4.37, "HISS": 4.46, "r²SCAN": 4.37}}}, "reaction_energy_at_mid-gap_eV": {"exchanging atoms with N₂ molecules and H₂ molecules": {"HSE06": -2.89, "HISS": -3.11, "r²SCAN": -2.89}, "from NH₃, giving off 1/2 H₂": {"HSE06": -1.78, "HISS": -1.88, "r²SCAN": -1.9}}, "effect on the gap of Si": {"bare, it has a deep level in the gap; with the passivant, it is neutral across the gap": ["HSE06", "HISS"], "bare, it is neutral across the gap; with the passivant, it is neutral across the gap": ["r²SCAN"]}, "lowest_held_charges_as_the_Fermi_level_rises_through_that_gap": {"bare": {"HSE06": ["+1", "0"], "HISS": ["+1", "0"], "TASK": ["0", "−1"], "r²SCAN": ["0"]}, "passivated": {"HSE06": ["0"], "HISS": ["0"], "r²SCAN": ["0"]}}, "charge_transition_levels_eV": {"bare": {"+1/0": {"HSE06": 0.26, "HISS": 0.38, "TASK": -0.22, "r²SCAN": -0.01}, "0/−1": {"HSE06": 1.13, "HISS": 1.51, "TASK": 0.81, "r²SCAN": 0.89}}, "passivated": "No deep level was found."}, "agreement_of_the_functionals": {"spread_of_the_binding_energy_at_mid-gap": "0.09 eV, or 2% of HSE06's binding energy", "all_give_the_reaction_with_the_elements_one_sign": true, "all_give_one_effect_on_the_gap": false}, "bare_at_mid-gap_in_HSE06": [{"charge": "0", "net_spin_moment_mu_B": 1, "atoms": [{"atom": "Si7", "bonds_angstrom": {"O110": 1.658, "Si16": 2.361, "Si15": 2.364}, "bond_angles_degrees": [107.3, 109.0, 112.5], "iao_charge": 0.54, "iao_charge_in_the_clean_stack": 0.69}], "largest_move_of_a_host_atom_angstrom": {"within 5 Å": 0.04, "beyond": 0.01}, "hirshfeld_spins": {"Si7": 0.6}, "hyperfine_couplings_MHz": [{"atom": "Si7", "isotope": "Si-29", "isotropic": -483.0, "principal_values": [-613.7, -419.3, -415.9]}, {"atom": "Si15", "isotope": "Si-29", "isotropic": -41.1, "principal_values": [-55.4, -34.9, -32.9]}, {"atom": "O110", "isotope": "O-17", "isotropic": -36.2, "principal_values": [-51.7, -28.9, -28.1]}, {"atom": "Si16", "isotope": "Si-29", "isotropic": -37.3, "principal_values": [-48.5, -32.6, -30.7]}], "localised_orbitals": [{"eV": -0.2, "spin": "up", "filling": 1.0, "share_on_the_near_atoms": 0.47, "largest_shares": {"Si7": 0.22, "Si16": 0.05, "Si15": 0.04}}, {"eV": -0.15, "spin": "up", "filling": 1.0, "share_on_the_near_atoms": 0.48, "largest_shares": {"Si7": 0.21, "Si15": 0.06, "Si16": 0.03, "Si20": 0.03}}], "included_correction_for_periodic_images_eV": 0.0}], "passivated_in_HSE06": [{"charge": "0", "net_spin_moment_mu_B": 0, "atoms": [{"atom": "N288", "bonds_angstrom": {"H290": 1.007, "H289": 1.007, "Si7": 1.692}, "bond_angles_degrees": [111.3, 121.0, 123.8], "iao_charge": -0.95}, {"atom": "H289", "bonds_angstrom": {"N288": 1.007}, "iao_charge": 0.32}, {"atom": "H290", "bonds_angstrom": {"N288": 1.007}, "iao_charge": 0.32}, {"atom": "Si7", "bonds_angstrom": {"O110": 1.657, "N288": 1.692, "Si16": 2.362, "Si15": 2.372}, "bond_angles_degrees": [106.6, 106.8, 107.9, 110.8, 112.0, 112.5], "iao_charge": 0.99, "iao_charge_in_the_clean_stack": 0.69}], "new_bonds_angstrom": {"Si7–N288": 1.69, "N288–H289": 1.01, "N288–H290": 1.01}, "largest_move_of_a_host_atom_angstrom": {"within 5 Å": 0.08, "beyond": 0.04}, "localised_orbitals": [{"eV": -2.44, "spin": "both", "filling": 1.0, "share_on_the_near_atoms": 0.43, "largest_shares": {"N288": 0.24}}], "included_correction_for_periodic_images_eV": 0.0, "near_atoms_angstrom": {"N288": [0.11, 0.12, -0.07], "H289": [0.9, -0.38, -0.46], "H290": [-0.29, 0.74, -0.75], "Si7": [-0.72, -0.48, 1.27], "O110": [-1.86, -1.61, 0.87], "Si16": [0.84, -1.57, 2.67], "Si15": [-1.85, 1.24, 2.46], "O143": [0.46, 2.53, -2.15], "O118": [2.16, 2.66, -0.03], "O116": [2.73, -2.37, 0.13], "O254": [-1.41, 1.2, -3.28], "Si223": [1.32, 3.48, -1.15], "Si6": [2.08, -3.11, 1.43], "Si2": [-2.88, -2.73, 1.49], "O148": [3.55, -1.17, -2.05], "Si183": [-0.44, 2.51, -3.51], "Si205": [4.03, -1.95, -0.72], "O115": [0.32, 4.52, -0.36], "Si24": [2.27, -0.2, 3.94], "Si23": [-0.45, 2.52, 3.9], "Si162": [-2.29, 0.08, -4.06], "Si21": [-0.44, -3.03, 4.0], "Si20": [-3.09, -0.09, 4.05]}}], "hydrogen's_vibrations_in_r²SCAN": {"charge": "0", "stretches_with_only_that_bond's_atoms_moving_per_cm": [{"bond": "N288–H290", "length_angstrom": 1.009, "with_H": {"harmonic": 3589, "anharmonic_fundamental": 3445}, "with_D": {"harmonic": 2623, "anharmonic_fundamental": 2545}}]}, "higher_forms_with_the_passivant": {"charge 0": {"r²SCAN": [{"eV_higher": 0.1, "net_spin_moment_mu_B": 0, "new_bonds_angstrom": {"Si7–N288": 1.7, "N288–H289": 1.01, "N288–H290": 1.01}}]}}, "charges_tried_and_not_held_with_the_passivant": {"r²SCAN": {"+2": "a hole lay in the stack's own filled states, wholly or in part", "+1": "a hole lay in the stack's own filled states, wholly or in part"}}, "run_times": ["r²SCAN relaxation in our DFT code, 8 runs (286 to 287 atoms): 161 to 534 s each on 16 vCPUs (AMD EPYC).", "search of the defect's forms with the learned potential PET-MAD, 3 runs (286 to 289 atoms): 184 to 469 s each on 16 vCPUs (AMD EPYC, Intel Xeon).", "r²SCAN single point with a search for lower states in our DFT code, 4 runs (286 to 287 atoms): 214 to 453 s each on 32 vCPUs (AMD EPYC).", "r²SCAN rough single points on the proposed forms in our DFT code, 4 runs (286 to 289 atoms): 66 to 271 s each on 16 vCPUs (AMD EPYC, Intel Xeon 6975P-C).", "HSE06 relaxation in our DFT code (287 atoms): 473 s on 32 vCPUs (AMD EPYC).", "HSE06 single point with a search for lower states in our DFT code, 4 runs (286 to 287 atoms): 69 to 79 s each on one H200.", "HSE06 relaxation in our DFT code, 3 runs (286 atoms): 23 to 38 s each on one H200.", "HISS single point with a search for lower states in our DFT code, 4 runs (286 to 287 atoms): 90 to 105 s each on one H200.", "TASK single point with a search for lower states in our DFT code, 4 runs (286 to 287 atoms): 188 to 479 s each on 32 vCPUs (AMD EPYC).", "r²SCAN relaxation in our DFT code, 8 runs (289 atoms): 17 to 45 s each on one H100.", "relaxations with a learned potential, and not DFT, 2 runs (289 atoms): 5 to 12 s each on one shared H100.", "r²SCAN single point with a search for lower states in our DFT code (289 atoms): 21 s on one H100.", "HSE06 relaxation in our DFT code (289 atoms): 27 s on one H100.", "HSE06 single point with a search for lower states in our DFT code (289 atoms): 73 s on one H100.", "HISS single point with a search for lower states in our DFT code (289 atoms): 94 s on one H100.", "r²SCAN displacements of hydrogen in our DFT code (289 atoms): 781 s on 16 vCPUs (Intel Xeon 6975P-C)."]}